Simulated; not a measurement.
{"formula": "MnPt3Zn2", "space_group": "P4/mmm", "property": "magnetic moments under pressure", "method": {"name": "r²SCAN, from cells of slightly less and more volume with the shape and atoms relaxed, at 0 K", "program": "dft", "known_error": "In our tests of r²SCAN on three strongly magnetic metals, the net moment's fall with pressure was within 12% of the measured one in two of them, but three times too small in YFe₂, and in 29 crystals whose d ln m/d ln V was 1 or more, another meta-GGA found no magnetic order in half, and typically differed by a factor of two in the rest."}, "notes": ["The values leave out spin–orbit coupling.", "The remaining notes are on the crystal's structure and ground state.", "r²SCAN can give a metal moments that are too large, or that the real one lacks, and can choose the wrong order."], "structure": {"cell": {"a": 2.858, "c": 10.532}, "sites": [["Mn", "1a", 0, 0, 0], ["Pt", "1d", 0.5, 0.5, 0.5], ["Pt", "2h", 0.5, 0.5, 0.172], ["Zn", "2g", 0, 0, 0.3363]], "relaxed_in": "r²SCAN", "starting_structure": "a calculated one from the Alexandria database"}, "values": {"log_moment_slope_with_log_volume": 0.41, "hydrostatic_bulk_modulus_GPa": 189}, "ground_state": {"method": "r²SCAN", "program": "dft", "energy_above_hull_meV_per_atom": 2, "magnetic_order": "antiferromagnetic"}, "notes_on_the_results": {"notes": ["With 2% less and more volume (steps of 0.02 in ln V), and the shape and atoms relaxed, in the same magnetic order, the pressure changes by +3.97 and −3.59 GPa, which is a bulk modulus of 189 GPa. Each 1% of volume changes a by 0.30% and c by 0.39%.", "The integral of the spin density's size, which is 0.74 μB per atom, changes by −0.84% when squeezed and by +0.81% when stretched, so d ln m/d ln V is 0.41."]}, "run_times": {"this_property": ["r²SCAN relaxation in a fixed cell, 7 runs (12 atoms, 486 k-points, spin-polarised): from 8 s to 22 s (both of those: 1 step) on 16 vCPUs, summing to 1.8 min."]}}